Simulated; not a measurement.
{"material": "amorphous SrO on Si", "family": "amorphous insulators on silicon, germanium and other cubic channels", "design": {"channel": "Si", "host": "Sr", "guest": null, "share": 0.1, "nitrogen": 0}, "what": "one periodic stack of amorphous SrO and Si(001), with two interfaces", "formula": "Sr55O71Si88", "method": "A stack is periodic, with two abrupt interfaces on Si(001), and has no native oxide, interlayer, hydrogen or fixed charge. The insulator has just enough extra anions to take the electrons of the faces' cut bonds. The insulator was melted and quenched between the faces by the learned potential PET-MAD, with every mass set to 25 u, under restraints that keep the channel whole, its back bonds free of anions, the anions apart and the film unpolarised. Then r²SCAN relaxed it for up to about eight steps at one k-point, with the channel's inner planes held, and lined up the two sides by the potentials at their atoms. The insulator's edges are medians over 6 cells of the glass alone, which PET-MAD quenched and r²SCAN relaxed. They are from PBE0 with 1/ε∞ of exact exchange, in one snapshot of PET-MAD's zero-point and 300 K vibrations. The channel's edges are HSE06's at r²SCAN's lattice, with the valence edge raised as spin–orbit coupling raises r²SCAN's. The code is our DFT code, but for the channel's lattice and spin–orbit shift and the glass's ε∞, which are VASP's.", "check_against_measurements": {"summary": "This method failed its check, against internal photoemission from one group on 12 channels and photoemission from seven groups on silicon. Between channels, a change in the insulator's conduction edge over the channel's valence edge was 0.68 eV off (root mean square), where 0.5 was allowed and predicting no change gives 0.70. A change of insulator was 0.69 eV off for electrons, against 0.64, and 0.87 for holes, against 0.92. Without silica, both were about twice as far off as predicting no change. Against internal photoemission, the conduction edges of insulators other than silica lay 0.5 eV too low on silicon, on average, and 0.5 eV too high on germanium. Barriers for holes were 0.7 eV too high on average, and Al₂O₃'s and HfO₂'s on silicon 0.9 to 2.3 eV too high. Nine of the alloy channels weren't compared, SiGe among them. The channel's gap, which the barrier for electrons subtracts, is unchecked, as are the density, the permittivity and the bonds.", "properties": {}}, "caveats": ["The potential feels no long-range field, and it sets where the ions near the interface end up, and so the interface's dipole. Melting eight pairs again in r²SCAN moved their mean barriers by up to 0.7 eV, and the standard errors leave that out.", "A stack has a gap if r²SCAN gives it over 0.3 eV at its one k-point. The others are averaged in, and the mean is unsound if they are the majority.", "By our own rule, a cell is partly crystallised if its cations' strongest Bragg peak is over half a perfect crystal's. Glassy ones have 0.15 to 0.4 of it, and some lie between.", "The hybrid's gaps of these glasses can miss those of real films by about 2 eV either way. Silica's is 9.9 eV against a measured 8.9 (Afanas'ev and Stesmans, 2000)."], "this_stack": {"electron_barrier_ev": 0.609, "hole_barrier_ev": 2.399, "r2scan_gap_at_one_k_point_ev": 1.072}, "mean_of_all_stacks": {"electron_barrier_ev": 0.735, "hole_barrier_ev": 2.273, "percent_with_a_gap": 80.0}, "partly_crystallised": false, "strongest_bragg_peak_of_the_cations": 0.224, "mean_atom_of_the_channel_faces": {"bonds_to_insulator_anions": 2.062, "bonds_to_insulator_cations": 0.0, "bonds_along_the_face": 0.0, "share_with_under_four_bonds": 0.0}, "largest_force_left_ev_angstrom": 0.422, "quench_ps": 13.8, "structure_from_learned_potential": {"lattice_angstrom": [[10.88, 0.0, 0.0], [0.0, 10.88, 0.0], [0.0, 0.0, 37.036]], "sites_fractional": [["Si", 0.0215, 0.0234, 0.3691], ["Si", 0.2307, 0.2305, 0.3675], ["Si", 0.0252, 0.5172, 0.3621], ["Si", 0.2387, 0.7346, 0.3656], ["Si", 0.5175, 0.0194, 0.368], ["Si", 0.7293, 0.2341, 0.3707], ["Si", 0.5149, 0.5278, 0.3695], ["Si", 0.7306, 0.7306, 0.372], ["Si", 0.1291, 0.3701, 0.3288], ["Si", 0.3767, 0.1266, 0.3308], ["Si", 0.126, 0.8805, 0.3314], ["Si", 0.3809, 0.6288, 0.3296], ["Si", 0.6234, 0.3784, 0.3334], ["Si", 0.8752, 0.1287, 0.3333], ["Si", 0.6302, 0.8762, 0.3333], ["Si", 0.8701, 0.6266, 0.3316], ["Si", 0.9971, 0.2492, 0.2938], ["Si", 0.2522, 0.0012, 0.2939], ["Si", 0.9987, 0.7524, 0.2947], ["Si", 0.254, 0.5005, 0.2935], ["Si", 0.5005, 0.2542, 0.2946], ["Si", 0.7531, 0.0008, 0.2953], ["Si", 0.5048, 0.7559, 0.2941], ["Si", 0.7489, 0.4988, 0.2947], ["Si", 0.125, 0.125, 0.257], ["Si", 0.375, 0.375, 0.257], ["Si", 0.125, 0.625, 0.257], ["Si", 0.375, 0.875, 0.257], ["Si", 0.625, 0.125, 0.257], ["Si", 0.875, 0.375, 0.257], ["Si", 0.625, 0.625, 0.257], ["Si", 0.875, 0.875, 0.257], ["Si", 0.0, 0.0, 0.2203], ["Si", 0.25, 0.25, 0.2203], ["Si", 0.0, 0.5, 0.2203], ["Si", 0.25, 0.75, 0.2203], ["Si", 0.5, 0.0, 0.2203], ["Si", 0.75, 0.25, 0.2203], ["Si", 0.5, 0.5, 0.2203], ["Si", 0.75, 0.75, 0.2203], ["Si", 0.125, 0.375, 0.1836], ["Si", 0.375, 0.125, 0.1836], ["Si", 0.125, 0.875, 0.1836], ["Si", 0.375, 0.625, 0.1836], ["Si", 0.625, 0.375, 0.1836], ["Si", 0.875, 0.125, 0.1836], ["Si", 0.625, 0.875, 0.1836], ["Si", 0.875, 0.625, 0.1836], ["Si", 0.0, 0.25, 0.1469], ["Si", 0.25, 0.0, 0.1469], ["Si", 0.0, 0.75, 0.1469], ["Si", 0.25, 0.5, 0.1469], ["Si", 0.5, 0.25, 0.1469], ["Si", 0.75, 0.0, 0.1469], ["Si", 0.5, 0.75, 0.1469], ["Si", 0.75, 0.5, 0.1469], ["Si", 0.125, 0.125, 0.1102], ["Si", 0.375, 0.375, 0.1102], ["Si", 0.125, 0.625, 0.1102], ["Si", 0.375, 0.875, 0.1102], ["Si", 0.625, 0.125, 0.1102], ["Si", 0.875, 0.375, 0.1102], ["Si", 0.625, 0.625, 0.1102], ["Si", 0.875, 0.875, 0.1102], ["Si", 0.9984, 0.0039, 0.0716], ["Si", 0.2481, 0.2527, 0.0726], ["Si", 0.0023, 0.4982, 0.0736], ["Si", 0.2544, 0.7475, 0.0736], ["Si", 0.4966, 0.0038, 0.0735], ["Si", 0.7603, 0.2413, 0.0735], ["Si", 0.5029, 0.4981, 0.0728], ["Si", 0.7483, 0.7519, 0.0729], ["Si", 0.1139, 0.3657, 0.0362], ["Si", 0.3767, 0.1304, 0.0347], ["Si", 0.1303, 0.8771, 0.0379], ["Si", 0.3828, 0.6271, 0.0352], ["Si", 0.6333, 0.3651, 0.0395], ["Si", 0.8833, 0.1295, 0.0302], ["Si", 0.622, 0.8804, 0.0371], ["Si", 0.8792, 0.6296, 0.037], ["Si", 0.9456, 0.2646, 0.9773], ["Si", 0.2656, 0.9847, 0.9999], ["Si", 0.0302, 0.7332, 0.0012], ["Si", 0.2302, 0.5109, 0.005], ["Si", 0.533, 0.2293, 0.9993], ["Si", 0.7288, 0.0128, 0.9979], ["Si", 0.4818, 0.7829, 0.9977], ["Si", 0.7665, 0.4825, 0.0047], ["O", 0.2027, 0.0301, 0.9624], ["O", 0.5549, 0.1718, 0.6433], ["Sr", 0.422, 0.4245, 0.8479], ["O", 0.6171, 0.6334, 0.3811], ["Sr", 0.9651, 0.703, 0.6041], ["O", 0.6655, 0.7882, 0.7444], ["O", 0.4694, 0.6821, 0.5722], ["Sr", 0.8494, 0.4742, 0.4441], ["O", 0.1683, 0.6435, 0.8834], ["O", 0.4537, 0.4875, 0.4073], ["Sr", 0.2176, 0.4785, 0.6768], ["O", 0.0574, 0.5087, 0.7243], ["Sr", 0.0998, 0.3793, 0.8505], ["Sr", 0.5425, 0.9657, 0.6236], ["Sr", 0.6731, 0.2532, 0.7], ["Sr", 0.7391, 0.2301, 0.791], ["Sr", 0.0656, 0.5198, 0.9338], ["O", 0.5664, 0.4576, 0.8949], ["O", 0.8773, 0.1917, 0.5717], ["Sr", 0.9771, 0.7357, 0.8621], ["O", 0.1316, 0.1227, 0.3798], ["Sr", 0.7199, 0.3509, 0.9287], ["O", 0.6878, 0.5316, 0.9707], ["O", 0.7745, 0.8068, 0.556], ["O", 0.8728, 0.3975, 0.9839], ["O", 0.2314, 0.2753, 0.6459], ["O", 0.3745, 0.6085, 0.7039], ["Sr", 0.4635, 0.7756, 0.4406], ["O", 0.9742, 0.973, 0.4072], ["O", 0.7608, 0.2864, 0.4104], ["Sr", 0.3834, 0.2382, 0.5958], ["Sr", 0.9026, 0.0365, 0.8424], ["O", 0.6106, 0.3642, 0.5534], ["O", 0.2801, 0.2822, 0.4056], ["Sr", 0.2137, 0.7854, 0.6933], ["O", 0.7407, 0.8005, 0.881], ["O", 0.9452, 0.8788, 0.7999], ["O", 0.3813, 0.9042, 0.4884], ["Sr", 0.684, 0.6241, 0.5818], ["Sr", 0.3261, 0.575, 0.7655], ["Sr", 0.9108, 0.1293, 0.4555], ["O", 0.3797, 0.9018, 0.888], ["Sr", 0.8804, 0.5005, 0.6798], ["Sr", 0.1772, 0.2869, 0.4998], ["O", 0.4564, 0.9757, 0.4052], ["O", 0.2737, 0.4666, 0.965], ["O", 0.3657, 0.8766, 0.9862], ["Sr", 0.8342, 0.9513, 0.743], ["O", 0.95, 0.3336, 0.4813], ["Sr", 0.8405, 0.3654, 0.5342], ["O", 0.8557, 0.1755, 0.7348], ["Sr", 0.1412, 0.9705, 0.7701], ["Sr", 0.2347, 0.4983, 0.4271], ["Sr", 0.7117, 0.8057, 0.8124], ["Sr", 0.7232, 0.2683, 0.6096], ["O", 0.063, 0.9457, 0.8844], ["Sr", 0.2248, 0.8158, 0.9246], ["Sr", 0.7752, 0.7889, 0.4845], ["Sr", 0.3716, 0.2285, 0.7767], ["Sr", 0.2882, 0.7582, 0.6045], ["O", 0.9994, 0.7759, 0.9598], ["Sr", 0.4791, 0.5263, 0.9492], ["O", 0.8373, 0.6113, 0.809], ["Sr", 0.086, 0.6254, 0.5208], ["O", 0.9581, 0.5106, 0.5691], ["Sr", 0.2804, 0.0414, 0.4463], ["O", 0.2544, 0.5097, 0.4914], ["Sr", 0.0529, 0.321, 0.7621], ["Sr", 0.5777, 0.9145, 0.9136], ["Sr", 0.0183, 0.1434, 0.6894], ["Sr", 0.3526, 0.1284, 0.6842], ["Sr", 0.2564, 0.0649, 0.8635], ["O", 0.0352, 0.9187, 0.7139], ["O", 0.7654, 0.9371, 0.9617], ["O", 0.0084, 0.4837, 0.404], ["Sr", 0.4596, 0.5259, 0.5197], ["O", 0.8755, 0.5474, 0.9032], ["O", 0.7607, 0.6464, 0.6412], ["O", 0.5554, 0.3597, 0.7993], ["O", 0.6211, 0.1135, 0.9855], ["Sr", 0.3293, 0.7776, 0.8342], ["O", 0.1034, 0.0692, 0.4878], ["Sr", 0.0543, 0.3041, 0.6003], ["O", 0.7558, 0.0287, 0.4957], ["O", 0.5103, 0.1395, 0.7319], ["Sr", 0.7074, 0.5765, 0.8627], ["O", 0.1295, 0.6277, 0.3678], ["O", 0.2093, 0.7534, 0.7746], ["O", 0.9487, 0.6629, 0.4726], ["O", 0.618, 0.1305, 0.379], ["O", 0.8593, 0.1897, 0.9487], ["O", 0.4046, 0.2127, 0.4774], ["O", 0.3336, 0.0152, 0.8041], ["O", 0.4988, 0.6532, 0.8151], ["Sr", 0.5651, 0.1509, 0.517], ["Sr", 0.9807, 0.0023, 0.9433], ["Sr", 0.4952, 0.272, 0.4235], ["O", 0.5382, 0.7481, 0.9582], ["Sr", 0.7831, 0.7138, 0.9444], ["O", 0.1212, 0.8133, 0.5633], ["O", 0.4667, 0.037, 0.5676], ["O", 0.1318, 0.6232, 0.9923], ["O", 0.959, 0.236, 0.8209], ["O", 0.8849, 0.2962, 0.6542], ["Sr", 0.5352, 0.8459, 0.5326], ["Sr", 0.9022, 0.9963, 0.544], ["Sr", 0.6525, 0.5442, 0.7728], ["O", 0.067, 0.2959, 0.9542], ["Sr", 0.9983, 0.6799, 0.7653], ["O", 0.1419, 0.6561, 0.6435], ["O", 0.6938, 0.4737, 0.7132], ["O", 0.2617, 0.7526, 0.4087], ["O", 0.7853, 0.7644, 0.4108], ["O", 0.7011, 0.0218, 0.802], ["Sr", 0.009, 0.7579, 0.4188], ["O", 0.3582, 0.9121, 0.6548], ["O", 0.267, 0.2784, 0.8806], ["Sr", 0.2399, 0.9963, 0.5359], ["O", 0.5853, 0.6777, 0.4891], ["Sr", 0.5179, 0.9583, 0.7657], ["Sr", 0.5959, 0.6585, 0.6903], ["Sr", 0.2778, 0.2499, 0.9454], ["O", 0.4985, 0.2995, 0.9623], ["O", 0.209, 0.2203, 0.5595], ["O", 0.1913, 0.1746, 0.7339], ["O", 0.2318, 0.4014, 0.7998]]}, "structure_after_r2scan": {"lattice_angstrom": [[10.88, 0.0, 0.0], [0.0, 10.88, 0.0], [0.0, 0.0, 37.036]], "sites_fractional": [["Si", 0.0187, 0.0195, 0.3674], ["Si", 0.2312, 0.226, 0.3664], ["Si", 0.0271, 0.5151, 0.3636], ["Si", 0.2323, 0.7398, 0.3667], ["Si", 0.5168, 0.018, 0.3667], ["Si", 0.7284, 0.2322, 0.3687], ["Si", 0.5112, 0.5256, 0.3685], ["Si", 0.7269, 0.7281, 0.3719], ["Si", 0.1308, 0.3719, 0.329], ["Si", 0.3761, 0.1241, 0.3296], ["Si", 0.1224, 0.8774, 0.3301], ["Si", 0.3761, 0.6314, 0.3306], ["Si", 0.6216, 0.3778, 0.3326], ["Si", 0.875, 0.1285, 0.3324], ["Si", 0.629, 0.8729, 0.3329], ["Si", 0.8709, 0.6241, 0.3328], ["Si", 0.9985, 0.2503, 0.2937], ["Si", 0.2504, 0.9993, 0.2933], ["Si", 0.9966, 0.749, 0.2944], ["Si", 0.2541, 0.5015, 0.2935], ["Si", 0.4999, 0.253, 0.2939], ["Si", 0.7519, 0.9996, 0.295], ["Si", 0.5028, 0.7541, 0.294], ["Si", 0.7491, 0.4988, 0.2947], ["Si", 0.125, 0.125, 0.257], ["Si", 0.375, 0.375, 0.257], ["Si", 0.125, 0.625, 0.257], ["Si", 0.375, 0.875, 0.257], ["Si", 0.625, 0.125, 0.257], ["Si", 0.875, 0.375, 0.257], ["Si", 0.625, 0.625, 0.257], ["Si", 0.875, 0.875, 0.257], ["Si", 0.0, 0.0, 0.2203], ["Si", 0.25, 0.25, 0.2203], ["Si", 0.0, 0.5, 0.2203], ["Si", 0.25, 0.75, 0.2203], ["Si", 0.5, 0.0, 0.2203], ["Si", 0.75, 0.25, 0.2203], ["Si", 0.5, 0.5, 0.2203], ["Si", 0.75, 0.75, 0.2203], ["Si", 0.125, 0.375, 0.1836], ["Si", 0.375, 0.125, 0.1836], ["Si", 0.125, 0.875, 0.1836], ["Si", 0.375, 0.625, 0.1836], ["Si", 0.625, 0.375, 0.1836], ["Si", 0.875, 0.125, 0.1836], ["Si", 0.625, 0.875, 0.1836], ["Si", 0.875, 0.625, 0.1836], ["Si", 0.0, 0.25, 0.1469], ["Si", 0.25, 0.0, 0.1469], ["Si", 0.0, 0.75, 0.1469], ["Si", 0.25, 0.5, 0.1469], ["Si", 0.5, 0.25, 0.1469], ["Si", 0.75, 0.0, 0.1469], ["Si", 0.5, 0.75, 0.1469], ["Si", 0.75, 0.5, 0.1469], ["Si", 0.125, 0.125, 0.1102], ["Si", 0.375, 0.375, 0.1102], ["Si", 0.125, 0.625, 0.1102], ["Si", 0.375, 0.875, 0.1102], ["Si", 0.625, 0.125, 0.1102], ["Si", 0.875, 0.375, 0.1102], ["Si", 0.625, 0.625, 0.1102], ["Si", 0.875, 0.875, 0.1102], ["Si", 0.9972, 0.0045, 0.0714], ["Si", 0.2454, 0.2551, 0.073], ["Si", 0.0025, 0.497, 0.0736], ["Si", 0.2537, 0.747, 0.0739], ["Si", 0.497, 0.0017, 0.0738], ["Si", 0.7596, 0.2413, 0.073], ["Si", 0.5019, 0.4984, 0.0731], ["Si", 0.7479, 0.7513, 0.0726], ["Si", 0.1094, 0.3626, 0.0356], ["Si", 0.3696, 0.1255, 0.0365], ["Si", 0.1262, 0.8734, 0.0386], ["Si", 0.3789, 0.6239, 0.0355], ["Si", 0.629, 0.3643, 0.0396], ["Si", 0.8788, 0.126, 0.0291], ["Si", 0.6197, 0.8776, 0.0367], ["Si", 0.8742, 0.6237, 0.0367], ["Si", 0.936, 0.2563, 0.9763], ["Si", 0.262, 0.9796, 0.0007], ["Si", 0.0251, 0.7291, 0.0021], ["Si", 0.2262, 0.509, 0.0055], ["Si", 0.5219, 0.2253, 0.002], ["Si", 0.7217, 0.0111, 0.9969], ["Si", 0.4776, 0.777, 0.9991], ["Si", 0.7606, 0.4781, 0.0029], ["O", 0.1988, 0.0224, 0.9628], ["O", 0.5192, 0.145, 0.6432], ["Sr", 0.3985, 0.4085, 0.8486], ["O", 0.6144, 0.6292, 0.3809], ["Sr", 0.9151, 0.664, 0.6027], ["O", 0.6209, 0.7647, 0.7456], ["O", 0.4327, 0.6982, 0.5827], ["Sr", 0.8431, 0.4569, 0.4428], ["O", 0.1704, 0.6423, 0.8862], ["O", 0.4485, 0.4815, 0.406], ["Sr", 0.1774, 0.4634, 0.6758], ["O", 0.0222, 0.4898, 0.726], ["Sr", 0.0654, 0.3438, 0.8531], ["Sr", 0.4867, 0.9378, 0.6223], ["Sr", 0.6196, 0.2258, 0.7017], ["Sr", 0.6993, 0.2059, 0.793], ["Sr", 0.0639, 0.5106, 0.934], ["O", 0.5567, 0.431, 0.8943], ["O", 0.8463, 0.1644, 0.5728], ["Sr", 0.9779, 0.7227, 0.8606], ["O", 0.1312, 0.1173, 0.3772], ["Sr", 0.6846, 0.3158, 0.9348], ["O", 0.6822, 0.5242, 0.9681], ["O", 0.7382, 0.7702, 0.5575], ["O", 0.8635, 0.3895, 0.9821], ["O", 0.2132, 0.2697, 0.6427], ["O", 0.3272, 0.597, 0.7056], ["Sr", 0.4629, 0.7825, 0.4388], ["O", 0.9758, 0.9698, 0.4062], ["O", 0.7556, 0.279, 0.4094], ["Sr", 0.3644, 0.2261, 0.593], ["Sr", 0.8629, 0.01, 0.8461], ["O", 0.5899, 0.3773, 0.5632], ["O", 0.28, 0.2662, 0.406], ["Sr", 0.1664, 0.7676, 0.6928], ["O", 0.7159, 0.7824, 0.8811], ["O", 0.9001, 0.8562, 0.8027], ["O", 0.3881, 0.9289, 0.4858], ["Sr", 0.6224, 0.5922, 0.5861], ["Sr", 0.2674, 0.5521, 0.7673], ["Sr", 0.8922, 0.1067, 0.4562], ["O", 0.3645, 0.8871, 0.8892], ["Sr", 0.8379, 0.4708, 0.6826], ["Sr", 0.1393, 0.2793, 0.5003], ["O", 0.4593, 0.9838, 0.4054], ["O", 0.2684, 0.4624, 0.9653], ["O", 0.3648, 0.8742, 0.987], ["Sr", 0.7861, 0.9279, 0.7466], ["O", 0.919, 0.3112, 0.4831], ["Sr", 0.8088, 0.3443, 0.5365], ["O", 0.8046, 0.1496, 0.7357], ["Sr", 0.097, 0.9451, 0.7738], ["Sr", 0.2318, 0.4792, 0.4269], ["Sr", 0.6749, 0.7794, 0.8151], ["Sr", 0.6937, 0.2426, 0.6117], ["O", 0.0426, 0.9329, 0.8837], ["Sr", 0.2191, 0.8026, 0.9293], ["Sr", 0.7512, 0.7603, 0.4871], ["Sr", 0.3271, 0.205, 0.7767], ["Sr", 0.2318, 0.7538, 0.6046], ["O", 0.9902, 0.7748, 0.9613], ["Sr", 0.4702, 0.5215, 0.9475], ["O", 0.7904, 0.5821, 0.8059], ["Sr", 0.0635, 0.6065, 0.5213], ["O", 0.9511, 0.4763, 0.5677], ["Sr", 0.2576, 0.0295, 0.4378], ["O", 0.2286, 0.4928, 0.4909], ["Sr", 0.01, 0.3011, 0.7632], ["Sr", 0.5612, 0.8995, 0.9143], ["Sr", 0.9669, 0.1115, 0.6921], ["Sr", 0.3051, 0.1124, 0.6823], ["Sr", 0.2374, 0.0461, 0.8651], ["O", 0.9867, 0.8858, 0.7186], ["O", 0.7532, 0.9355, 0.96], ["O", 0.0082, 0.4658, 0.4042], ["Sr", 0.444, 0.4705, 0.5096], ["O", 0.8899, 0.5565, 0.8993], ["O", 0.7244, 0.6091, 0.6427], ["O", 0.5131, 0.3279, 0.7985], ["O", 0.6162, 0.1173, 0.9854], ["Sr", 0.297, 0.7526, 0.8382], ["O", 0.1019, 0.0666, 0.4817], ["Sr", 0.03, 0.2777, 0.6001], ["O", 0.7434, 0.9894, 0.4953], ["O", 0.4589, 0.1113, 0.7312], ["Sr", 0.711, 0.5475, 0.8653], ["O", 0.1283, 0.6279, 0.3739], ["O", 0.1553, 0.728, 0.7836], ["O", 0.9301, 0.6464, 0.4727], ["O", 0.62, 0.1265, 0.376], ["O", 0.8497, 0.1803, 0.9473], ["O", 0.4322, 0.2611, 0.4803], ["O", 0.293, 0.9955, 0.8042], ["O", 0.4461, 0.6159, 0.8145], ["Sr", 0.5304, 0.0924, 0.5079], ["Sr", 0.9753, 0.9972, 0.9437], ["Sr", 0.4985, 0.2674, 0.421], ["O", 0.5296, 0.738, 0.9593], ["Sr", 0.7793, 0.7098, 0.9432], ["O", 0.0727, 0.8074, 0.5601], ["O", 0.4324, 0.0188, 0.5656], ["O", 0.1299, 0.623, 0.9917], ["O", 0.9164, 0.2103, 0.823], ["O", 0.8589, 0.271, 0.6553], ["Sr", 0.5067, 0.8158, 0.5348], ["Sr", 0.8686, 0.9594, 0.5489], ["Sr", 0.6009, 0.52, 0.7737], ["O", 0.0568, 0.2857, 0.9526], ["Sr", 0.9489, 0.6634, 0.7642], ["O", 0.0942, 0.6405, 0.6435], ["O", 0.6442, 0.4462, 0.7136], ["O", 0.2578, 0.7809, 0.4084], ["O", 0.7752, 0.7656, 0.4114], ["O", 0.6577, 0.9963, 0.8034], ["Sr", 0.9965, 0.7556, 0.4211], ["O", 0.2956, 0.9023, 0.6539], ["O", 0.2458, 0.2615, 0.8815], ["Sr", 0.2145, 0.9878, 0.5331], ["O", 0.5507, 0.6594, 0.4888], ["Sr", 0.4738, 0.9342, 0.7668], ["Sr", 0.5528, 0.6329, 0.6914], ["Sr", 0.2665, 0.2418, 0.9465], ["O", 0.4809, 0.2948, 0.9652], ["O", 0.1836, 0.1973, 0.5578], ["O", 0.1406, 0.1512, 0.7332], ["O", 0.1853, 0.3715, 0.8004]]}, "definitions": "The barrier for holes is the channel's valence edge less the insulator's, and that for electrons is the insulator's conduction edge less the channel's. By our own rule, the glass's valence edge passes over one filled level for every 20 anions, which in oxides usually puts it 0.2 to 0.7 eV under the highest, and with nitrogen can put it further. Its conduction edge passes over up to as many empty levels that are spread over fewer than ten atoms.", "run_times": ["r²SCAN and HSE06 on the channel's crystal in our DFT code (8 atoms): 26 s on 16 vCPUs (Intel Xeon).", "melt, quench and vibrations of the glass with PET-MAD, 6 runs (100 atoms): 852 to 1,405 s each on 4 vCPUs (AMD EPYC, Intel Xeon).", "r²SCAN relaxation of the glass in our DFT code, 6 runs (100 atoms): 129 to 1,080 s each on 16 vCPUs (AMD EPYC, Intel Xeon).", "levels of the glass in our DFT code, once with HSE06 and twice with dielectric-dependent PBE0, 6 runs (100 atoms): 289 to 394 s each on 16 vCPUs (AMD EPYC, Intel Xeon).", "melt and quench of the insulator on the channel with PET-MAD, 10 runs (214 atoms): 529 to 1,007 s each on 16 vCPUs (Intel Xeon).", "r²SCAN relaxation of the stack in our DFT code, 10 runs (214 atoms): 139 to 491 s each on 16 vCPUs (AMD EPYC, Intel Xeon)."]}